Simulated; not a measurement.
{"formula": "Bi3Te2Se2", "space_group": "C2/m", "property": "relaxed structure and formation energy", "method": {"name": "r²SCAN+rVV10", "program": "dft", "known_error": "On compounds with a large volume per atom in our tests, it missed measured formation enthalpies by 0.06 eV per atom and volumes by 1.7% on average. Its competing phases and elements may have used one too. Put on one zero, their energies agreed within 0.13 meV per atom in nine of ten, but about one magnetic run in fifty ended in another state."}, "notes": ["A learned potential took the relaxation's first steps, and DFT finished it. No distortion of lower symmetry was looked for, except any that an order of spins or orbitals brings, so the crystal may be unstable against one.", "The values with spin–orbit coupling rest on a further run, with no atom moved. All the others leave it out. In our tests on four compounds of Pb, formation energies lay 0.12 eV per atom below measured enthalpies on average without the coupling, and 0.03 below with it.", "The hull is built from a list of measured and predicted phases of these elements, in the same method. Most of those were relaxed by a learned potential and then loosely by DFT, which in a few left the potential's cell as it was.", "Without spin–orbit coupling, which lowers free atoms of Tl, Pb, Bi and Po, the cohesive energy is too high.", "The states at the Fermi level are averaged over about 0.1 eV.", "A label such as Bi1 counts that element's sites, in the structure's order.", "The formation energy is relative to rhombohedral Bi, trigonal Te and trigonal Se.", "Our list of phases has no other structure of this formula, so none was compared."], "values": {"formation_energy_eV_per_atom": -0.271, "energy_above_hull_meV_per_atom": 78, "cohesive_energy_eV_per_atom": 2.85, "band_gap_eV": 0.0, "states_at_fermi_level_per_eV_per_atom": 0.38, "unenhanced_sommerfeld_coefficient_mJ_per_K2_per_mol_of_atoms": 0.89, "density_g_per_cm3": 7.51, "volume_Å3_per_atom": 32.83, "magnetic_order": "none", "formation_energy_with_spin_orbit_eV_per_atom": -0.225, "band_gap_with_spin_orbit_eV": 0.0, "states_at_fermi_level_with_spin_orbit_per_eV_per_atom": 0.35, "dimensions_of_bonding": 3, "is_polar": false, "nearest_neighbours_Å": {"Bi–Se": 2.93, "Bi–Te": 3.03}, "neighbours": {"Bi1": "4 Se at 2.96 Å and 2 Te at 3.21 Å [BiSe₄Te₂ octahedron, angles 86 to 94°]", "Bi2": "3 Se (1 at 2.93 and 2 at 3.13 Å) and 3 Te (2 at 3.03 and 1 at 3.25 Å) [BiSe₃Te₃ octahedron]", "Te": "4 Bi (2 at 3.03, 1 at 3.21 and 1 at 3.25 Å)", "Se": "5 Bi (1 at 2.93, 2 at 2.96 and 2 at 3.13 Å)"}, "lowest_mixture_of_other_formulas": [{"formula": "Bi2Te2Se", "space_group": "R-3m", "share_of_atoms": 0.714, "formation_energy_eV_per_atom": -0.343, "structure_is_from": "the Materials Project"}, {"formula": "Bi2Se3", "space_group": "R-3m", "share_of_atoms": 0.238, "formation_energy_eV_per_atom": -0.439, "structure_is_from": "the Materials Project"}, {"formula": "Bi", "share_of_atoms": 0.048}], "energy_above_that_mixture_meV_per_atom": 78}, "structure": {"cell": {"a": 14.271, "b": 4.34, "c": 7.443, "beta": 94.35}, "sites": [["Bi", "2a", 0, 0, 0], ["Bi", "4i", 0.2582, 0, 0.7509], ["Te", "4i", 0.1172, 0, 0.3861], ["Se", "4i", 0.3719, 0, 0.0961]], "relaxed_in": "r²SCAN+rVV10", "before_relaxation": {"source": "a calculated one from the Alexandria database", "space_group": "C2/m", "cell": {"a": 14.333, "b": 4.41, "c": 7.678, "beta": 95.08}, "sites": [["Bi", "2a", 0, 0, 0], ["Bi", "4i", 0.2562, 0, 0.7518], ["Te", "4i", 0.1196, 0, 0.3791], ["Se", "4i", 0.3704, 0, 0.0882]]}}, "notes_on_the_results": {"notes": ["Through its 2 Te and 4 Se, Bi1 shares edges with 8 Bi, and corners with 6 Bi (Bi–Se/Te–Bi 173°). Through its 3 Te and 3 Se, Bi2 shares edges with 9 Bi, and corners with 3 Bi (Bi–Se/Te–Bi 173°).", "No lower state came from starting with parallel or opposed spins."]}, "run_times": {"relaxation_and_ground_state": ["The learned potential PET-MAD, first guess at the structure, which DFT may not use (7 atoms): 10 s on 4 vCPUs (Intel Xeon).", "r²SCAN+rVV10 single point, 4 runs (7 atoms): from 13 s (144 k-points, light settings) to 18 s (48 k-points, spin-polarised) on 4 vCPUs (AMD EPYC), summing to 61 s.", "r²SCAN+rVV10 single point, 7 runs: from 7 s (7 atoms, 144 k-points, spin-polarised, light settings) to 15 s (14 atoms, 96 k-points, spin-polarised, light settings) on 16 vCPUs (AMD EPYC), summing to 69 s.", "r²SCAN+rVV10 relaxation, 2 runs (7 atoms): 15 s (200 k-points, 8 steps) and 29 s (432 k-points, 7 steps) on 16 vCPUs (AMD EPYC).", "r²SCAN+rVV10 single point with band energies (7 atoms, 192 k-points, bands at 278 k-points): 13 s on 16 vCPUs (AMD EPYC).", "r²SCAN+rVV10 single point with density of states (7 atoms, 80 k-points, 640-point k-mesh for the density of states): 9 s on 16 vCPUs (AMD EPYC).", "r²SCAN+rVV10+SOC single point with density of states (7 atoms, 80 k-points, 640-point k-mesh for the density of states): 29 s on 16 vCPUs (AMD EPYC).", "Together these used 48 vCPU-minutes."]}}